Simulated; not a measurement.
{"formula": "Li2In2Te3Se", "space_group": "C2", "property": "refractive index and optical absorption", "method": {"name": "r²SCAN+rVV10 by independent particles, moved to HSE06's gap, without excitons, local fields, phonons or spin–orbit coupling", "program": "dft", "known_error": "In our tests on 54 crystals with direct gaps over 1.2 eV, it missed the refractive index measured below the gap by 3% on average, while Abbe numbers were about a quarter too high, and absorption near the edge was often only half the measured."}, "notes": ["If p, d or f levels of Te form a band edge, spin–orbit coupling mixes them, which can shrink the spread between polarisations.", "The onsets share the error of HSE06's gap. In our tests on 150 semiconductors to which it gave 1 to 4 eV, HSE06 missed the measured gap by 0.3 eV on average, and was up to about 1 eV too narrow in ionic ones.", "The remaining notes are on the crystal's structure and ground state.", "The gap in r²SCAN+rVV10 is typically 20 to 30% too narrow, by our tests.", "With spin–orbit coupling a gap in r²SCAN+rVV10 is usually too narrow, so it needn't be nearer the real one than the gap without."], "caution": "Some of these results are doubtful; see the notes after them.", "values": {"refractive_index_at_long_wavelengths": 2.53, "electronic_permittivity": 6.38, "refractive_index_at_589_nm": 2.83, "refractive_index_at_589_nm_by_polarisation": {"along b": 2.8, "at 40° from c": 2.81, "at 14° from a": 2.87}, "birefringence_at_long_wavelengths": 0.021, "birefringence_at_589_nm": 0.075, "abbe_number": null, "onset_of_direct_absorption_at_1_per_μm_eV": 2.36, "onset_above_band_gap_eV": 0.1, "onset_of_direct_absorption_at_10_per_μm_eV": 2.89, "direct_absorption_at_589_nm_per_μm": 0, "efficiency_of_an_ideal_solar_cell_0.5_μm_thick_by_direct_absorption_percent": 15.0}, "structure": {"cell": {"a": 13.754, "b": 6.384, "c": 6.272, "beta": 116.35}, "sites": [["Li", "4c", 0.1142, 0, 0.8449], ["In", "4c", 0.1236, 0.5269, 0.3813], ["Te", "2a", 0, 0.2643, 0], ["Te", "4c", 0.2495, 0.2708, 0.7659], ["Se", "2b", 0, 0.764, 0.5]], "relaxed_in": "r²SCAN+rVV10", "starting_structure": "a calculated one from the Open Quantum Materials Database"}, "ground_state": {"method": "r²SCAN+rVV10", "program": "dft", "energy_above_hull_meV_per_atom": 5, "magnetic_order": "none"}, "notes_on_the_results": {"notes": ["Every transition is moved up by 0.39 eV, which makes the least direct gap 2.25 eV, as in HSE06. That is also its band gap.", "The transition across r²SCAN+rVV10's least direct gap, at Γ, is allowed: its Kane energy 2|p|²/m is 2.88 eV, as a mean over polarisations.", "Some polarisation reaches 1 per μm at 2.27 eV, and at 2.51 eV all of them do, a spread of 0.24 eV. The first polarisation lies at 8° from a and the last at 36° from c, 88° apart.", "Up to 9 eV, the mean ε₂, smoothed by 0.1 eV, has peaks of 6.4 at 3.3 eV and 8.9 at 5.6 eV.", "The mean index rises by 0.3599 from 656 to 486 nm, for an Abbe number of 5.1, which doesn't count, since the crystal absorbs at or near those wavelengths.", "Sunlight (AM1.5G) offers 9.7 mA/cm² above the band gap of 2.25 eV, of which a film 500 nm thick on a mirror, with no reflection at its front, absorbs 8.3. With only the radiative loss of a perfect absorber with that gap, a film's efficiency would be 15.0%.", "Spin–orbit coupling, which is left out, narrows the least direct gap by 0.21 eV, and may move the onsets by as much. The absorption at 589 nm could then be much stronger."]}, "run_times": {"this_property": ["HSE06 single point with band energies (8 atoms, 42 k-points, bands at 5 k-points): 31 s on 16 vCPUs (Intel Xeon).", "r²SCAN+rVV10 single point with independent-particle optics (8 atoms, 75 k-points, 92 bands, k·p interpolation between the k-points): 2.0 min on 4 vCPUs (Intel Xeon).", "r²SCAN+rVV10 single point with independent-particle optics (8 atoms, 75 k-points, 1 k-point for the optics, 16 empty bands): 59 s on 4 vCPUs (Intel Xeon).", "Together these used 20 vCPU-minutes."]}}